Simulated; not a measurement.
{"formula": "Ba3LaO4", "space_group": "Pmn2_1", "property": "magnetic ground state among collinear orders", "method": {"name": "r²SCAN", "program": "dft", "known_error": "On insulators without a U in our tests, it told rightly whether a magnet has a net moment or is an antiferromagnet in 124 of 135, missed measured ordered moments by 0.4 μB on average, and gave an order to 9 of 22 that really have none. Its competing phases and elements may have used any of our builds. Put on one zero, their energies agreed within 0.13 meV per atom in nine of ten, but about one magnetic run in fifty ended in another state."}, "notes": ["The moments are spins alone, and a site's is that within a sphere whose radius is about 0.4 of its atom's shortest bond.", "A label such as Ba1 counts that element's sites, in the structure's order."], "caution": "Some of these results are doubtful; see the notes after them.", "values": {"magnetic_order": "antiferromagnetic", "kind_of_order_is_decided_in_this_method": true, "net_moment_μB_per_formula_unit": 0.0, "site_moments_μB": {"Ba1": [0.02, -0.02], "Ba2": [0.02, -0.02], "O2": [0.01, -0.01], "O3": [0.01, -0.01]}, "list_of_orders": [{"order": "the ground state's order (spins opposed in half of the Ba2–Ba2 pairs at 3.68 Å, all at 4.49 Å, all of the Ba1–Ba2 pairs at 4.62 Å, all of the Ba1–Ba1 pairs at 5.36 Å and all of the Ba2–Ba2 pairs at 5.36 Å)", "energy_meV_per_magnetic_atom": -5.5}, {"order": "spins opposed in half of the Ba2–Ba2 pairs at 3.68 Å, none at 4.49 Å, all of the Ba1–Ba2 pairs at 4.62 Å, all of the Ba1–Ba1 pairs at 5.36 Å and all of the Ba2–Ba2 pairs at 5.36 Å", "energy_meV_per_magnetic_atom": -5.1}, {"order": "spins opposed in none of the Ba2–Ba2 pairs at 3.68 Å, none at 4.49 Å, all of the Ba1–Ba2 pairs at 4.62 Å, none of the Ba1–Ba1 pairs at 5.36 Å and none of the Ba2–Ba2 pairs at 5.36 Å", "energy_meV_per_magnetic_atom": -1.3}, {"order": "parallel spins", "energy_meV_per_magnetic_atom": 0}]}, "structure": {"cell": {"a": 9.083, "b": 8.005, "c": 5.316}, "sites": [["Ba", "2a", 0, 0.167, 0], ["Ba", "4b", 0.2488, 0.3403, 0.4991], ["La", "2a", 0, 0.833, 0.5061], ["O", "2a", 0, 0.1259, 0.4986], ["O", "2a", 0, 0.839, 0.9773], ["O", "4b", 0.2261, 0.7012, 0.4982]], "relaxed_in": "r²SCAN", "starting_structure": "a calculated one from the Alexandria database"}, "ground_state": {"method": "r²SCAN", "program": "dft", "energy_above_hull_meV_per_atom": 81}, "notes_on_the_results": {"notes": ["By their coarse meshes of k-points, the list's energies can be several meV off.", "Spins are opposed in half of the Ba2–Ba2 pairs at 3.69 Å and in half of the Ba1–Ba2 pairs at 3.75 Å. Each spin is spread over several atoms or lies between them. The spin density's absolute value adds up to 0.78 μB per formula unit, and the moments within atomic spheres, without their signs, to 0.09. The state that counts as parallel spins has a net moment of 0.96 μB per formula unit.", "This is the lowest state found from 18 collinear starts. The list's distances and energies, per Ba, are from rougher runs with fewer k-points, on the structure relaxed from parallel spins. With the two compared states relaxed and with the full k-points, this state lies 6.4 meV per Ba below parallel spins. Most of the moment lies outside the spheres of the atoms that count as magnetic, so these energies aren't couplings between those atoms' spins. The list leaves out the starts that lost their opposed spins, or that were compared only on other k-points, and some higher states."]}}